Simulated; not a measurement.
{"material": "amorphous Zr₀.₉Ta₀.₁O₂.₀₅ on AlGaAs₂", "family": "amorphous insulators on silicon, germanium and other cubic channels", "design": {"channel": "AlGaAs2", "host": "Zr", "guest": "Ta", "share": 0.1, "nitrogen": 0}, "what": "one periodic stack of amorphous Zr₀.₉Ta₀.₁O₂.₀₅ and AlGaAs₂(001), with two interfaces", "formula": "Al24Ga24Ta4Zr37As40O96", "method": "A stack is periodic, with two abrupt interfaces on AlGaAs₂(001), and has no native oxide, interlayer, hydrogen or fixed charge. Both of the channel's faces end in Al and Ga. The insulator has just enough extra anions to take the electrons of the faces' cut bonds. The channel is an unstrained, ordered cell of eight atoms, and not a random alloy. The insulator was melted and quenched between the faces by the learned potential PET-MAD, with every mass set to 25 u, under restraints that keep the channel whole, its back bonds free of anions, the anions apart and the film unpolarised. Then r²SCAN relaxed it for up to about eight steps at one k-point, with the channel's inner planes held, and lined up the two sides by the potentials at their atoms. The insulator's edges are medians over 6 cells of the glass alone, which PET-MAD quenched and r²SCAN relaxed. They are from PBE0 with 1/ε∞ of exact exchange, in one snapshot of PET-MAD's zero-point and 300 K vibrations. The channel's edges are HSE06's at r²SCAN's lattice, with the valence edge raised as spin–orbit coupling raises r²SCAN's. The code is our DFT code, but for the channel's lattice and spin–orbit shift and the glass's ε∞, which are VASP's.", "check_against_measurements": {"summary": "This method failed its check, against internal photoemission from one group on 12 channels and photoemission from seven groups on silicon. Between channels, a change in the insulator's conduction edge over the channel's valence edge was 0.68 eV off (root mean square), where 0.5 was allowed and predicting no change gives 0.70. A change of insulator was 0.69 eV off for electrons, against 0.64, and 0.87 for holes, against 0.92. Without silica, both were about twice as far off as predicting no change. Against internal photoemission, the conduction edges of insulators other than silica lay 0.5 eV too low on silicon, on average, and 0.5 eV too high on germanium. Barriers for holes were 0.7 eV too high on average, and Al₂O₃'s and HfO₂'s on silicon 0.9 to 2.3 eV too high. Nine of the alloy channels weren't compared, SiGe among them. The channel's gap, which the barrier for electrons subtracts, is unchecked, as are the density, the permittivity and the bonds.", "properties": {}}, "caveats": ["The potential feels no long-range field, and it sets where the ions near the interface end up, and so the interface's dipole. Melting eight pairs again in r²SCAN moved their mean barriers by up to 0.7 eV, and the standard errors leave that out.", "A stack has a gap if r²SCAN gives it over 0.3 eV at its one k-point. The others are averaged in, and the mean is unsound if they are the majority.", "By our own rule, a cell is partly crystallised if its cations' strongest Bragg peak is over half a perfect crystal's. Glassy ones have 0.15 to 0.4 of it, and some lie between.", "The hybrid's gaps of these glasses can miss those of real films by about 2 eV either way. Silica's is 9.9 eV against a measured 8.9 (Afanas'ev and Stesmans, 2000)."], "this_stack": {"electron_barrier_ev": 0.817, "hole_barrier_ev": 2.89, "r2scan_gap_at_one_k_point_ev": 1.969}, "mean_of_all_stacks": {"electron_barrier_ev": 0.723, "hole_barrier_ev": 2.984, "percent_with_a_gap": 100.0}, "partly_crystallised": false, "strongest_bragg_peak_of_the_cations": 0.208, "mean_atom_of_the_channel_faces": {"bonds_to_insulator_anions": 2.062, "bonds_to_insulator_cations": 0.125, "bonds_along_the_face": 0.0, "share_with_under_four_bonds": 0.0}, "largest_force_left_ev_angstrom": 0.037, "quench_ps": 13.8, "structure_from_learned_potential": {"lattice_angstrom": [[11.347, 0.0, 0.0], [0.0, 11.347, 0.0], [0.0, 0.0, 30.459]], "sites_fractional": [["Al", 0.0195, 0.0006, 0.4647], ["Ga", 0.2203, 0.2237, 0.4659], ["Al", 0.9689, 0.4917, 0.4617], ["Ga", 0.2812, 0.7821, 0.4739], ["Al", 0.4854, 0.0228, 0.4808], ["Ga", 0.7233, 0.2296, 0.4625], ["Al", 0.5154, 0.4993, 0.4736], ["Ga", 0.8028, 0.8067, 0.4682], ["As", 0.1131, 0.3685, 0.4209], ["As", 0.3748, 0.1286, 0.4206], ["As", 0.134, 0.8668, 0.4195], ["As", 0.3814, 0.6263, 0.4276], ["As", 0.6267, 0.3825, 0.4183], ["As", 0.8773, 0.1224, 0.4219], ["As", 0.6229, 0.8888, 0.4298], ["As", 0.8693, 0.6393, 0.4186], ["Al", 0.9964, 0.2462, 0.3724], ["Ga", 0.2529, 0.0012, 0.3739], ["Al", 0.0039, 0.7505, 0.3725], ["Ga", 0.25, 0.501, 0.3772], ["Al", 0.499, 0.2535, 0.3737], ["Ga", 0.7462, 0.999, 0.3753], ["Al", 0.5062, 0.7519, 0.3778], ["Ga", 0.7494, 0.5051, 0.3723], ["As", 0.1246, 0.125, 0.326], ["As", 0.3754, 0.375, 0.326], ["As", 0.1246, 0.625, 0.326], ["As", 0.3754, 0.875, 0.326], ["As", 0.6246, 0.125, 0.326], ["As", 0.8754, 0.375, 0.326], ["As", 0.6246, 0.625, 0.326], ["As", 0.8754, 0.875, 0.326], ["Al", 0.0, 0.0, 0.2794], ["Ga", 0.25, 0.25, 0.2794], ["Al", 0.0, 0.5, 0.2794], ["Ga", 0.25, 0.75, 0.2794], ["Al", 0.5, 0.0, 0.2794], ["Ga", 0.75, 0.25, 0.2794], ["Al", 0.5, 0.5, 0.2794], ["Ga", 0.75, 0.75, 0.2794], ["As", 0.1246, 0.375, 0.2328], ["As", 0.3754, 0.125, 0.2328], ["As", 0.1246, 0.875, 0.2328], ["As", 0.3754, 0.625, 0.2328], ["As", 0.6246, 0.375, 0.2328], ["As", 0.8754, 0.125, 0.2328], ["As", 0.6246, 0.875, 0.2328], ["As", 0.8754, 0.625, 0.2328], ["Al", 0.0, 0.25, 0.1863], ["Ga", 0.25, 0.0, 0.1863], ["Al", 0.0, 0.75, 0.1863], ["Ga", 0.25, 0.5, 0.1863], ["Al", 0.5, 0.25, 0.1863], ["Ga", 0.75, 0.0, 0.1863], ["Al", 0.5, 0.75, 0.1863], ["Ga", 0.75, 0.5, 0.1863], ["As", 0.1246, 0.125, 0.1397], ["As", 0.3754, 0.375, 0.1397], ["As", 0.1246, 0.625, 0.1397], ["As", 0.3754, 0.875, 0.1397], ["As", 0.6246, 0.125, 0.1397], ["As", 0.8754, 0.375, 0.1397], ["As", 0.6246, 0.625, 0.1397], ["As", 0.8754, 0.875, 0.1397], ["Al", 0.9957, 0.0082, 0.0929], ["Ga", 0.2513, 0.2544, 0.0922], ["Al", 0.0001, 0.4991, 0.0915], ["Ga", 0.2541, 0.7501, 0.0939], ["Al", 0.5001, 0.0, 0.0932], ["Ga", 0.753, 0.2514, 0.0906], ["Al", 0.4988, 0.4994, 0.0934], ["Ga", 0.7469, 0.7543, 0.0936], ["As", 0.1337, 0.3815, 0.0423], ["As", 0.3866, 0.1356, 0.0466], ["As", 0.1286, 0.8822, 0.0511], ["As", 0.391, 0.6366, 0.0465], ["As", 0.6184, 0.3762, 0.0455], ["As", 0.89, 0.14, 0.0417], ["As", 0.6243, 0.8782, 0.0459], ["As", 0.8714, 0.6303, 0.0475], ["Al", 0.043, 0.2451, 0.9894], ["Ga", 0.242, 0.0223, 0.0083], ["Al", 0.0182, 0.7439, 0.0075], ["Ga", 0.2473, 0.5363, 0.0027], ["Al", 0.5306, 0.2292, 0.9948], ["Ga", 0.751, 0.0101, 0.0042], ["Al", 0.528, 0.74, 0.994], ["Ga", 0.7272, 0.5218, 0.0035], ["O", 0.1419, 0.1883, 0.7646], ["O", 0.9284, 0.0092, 0.5964], ["Zr", 0.8946, 0.8564, 0.7785], ["O", 0.12, 0.9264, 0.5564], ["O", 0.3752, 0.6541, 0.8229], ["Zr", 0.9116, 0.3342, 0.6724], ["O", 0.0804, 0.5793, 0.4828], ["O", 0.2473, 0.8804, 0.7941], ["O", 0.7943, 0.7668, 0.5304], ["O", 0.8618, 0.29, 0.5993], ["Zr", 0.1214, 0.5763, 0.5427], ["Zr", 0.6838, 0.5694, 0.9087], ["Zr", 0.7472, 0.1279, 0.7325], ["O", 0.0377, 0.4029, 0.7264], ["O", 0.8585, 0.2537, 0.8176], ["Zr", 0.1564, 0.8817, 0.8478], ["O", 0.6229, 0.2753, 0.8689], ["Zr", 0.4022, 0.9198, 0.9087], ["O", 0.0701, 0.2108, 0.8527], ["Zr", 0.9274, 0.5882, 0.8484], ["O", 0.5331, 0.6313, 0.7632], ["Zr", 0.1681, 0.1159, 0.9129], ["O", 0.7634, 0.4636, 0.9491], ["Zr", 0.5418, 0.2669, 0.6514], ["Zr", 0.4003, 0.5156, 0.7823], ["Zr", 0.1291, 0.6724, 0.924], ["O", 0.6519, 0.1344, 0.9826], ["Zr", 0.0087, 0.3001, 0.7814], ["O", 0.7276, 0.2816, 0.5224], ["O", 0.4819, 0.3843, 0.5084], ["O", 0.8533, 0.7647, 0.6223], ["O", 0.3434, 0.9303, 0.5887], ["O", 0.3053, 0.4563, 0.8575], ["Zr", 0.5279, 0.9778, 0.5918], ["O", 0.2454, 0.7158, 0.531], ["O", 0.4456, 0.0807, 0.6487], ["O", 0.2702, 0.2614, 0.9014], ["O", 0.8758, 0.4256, 0.4992], ["Zr", 0.0846, 0.0538, 0.6365], ["O", 0.2727, 0.2299, 0.5255], ["O", 0.8232, 0.6883, 0.896], ["O", 0.2985, 0.0057, 0.9512], ["O", 0.7169, 0.2312, 0.6715], ["Zr", 0.7282, 0.8338, 0.6633], ["O", 0.2448, 0.3379, 0.6614], ["O", 0.2659, 0.0075, 0.8716], ["Zr", 0.2839, 0.2408, 0.7174], ["Zr", 0.6993, 0.3539, 0.8123], ["Ta", 0.1697, 0.7607, 0.6926], ["O", 0.0348, 0.993, 0.8925], ["O", 0.5328, 0.4359, 0.6667], ["O", 0.7042, 0.9405, 0.6056], ["O", 0.2653, 0.7683, 0.8924], ["Zr", 0.7884, 0.1052, 0.6229], ["Zr", 0.1606, 0.4887, 0.6933], ["O", 0.4832, 0.932, 0.8244], ["Zr", 0.5303, 0.7644, 0.8151], ["O", 0.955, 0.1618, 0.6582], ["Zr", 0.8873, 0.8586, 0.9078], ["O", 0.2317, 0.4609, 0.5671], ["O", 0.8134, 0.8027, 0.7228], ["O", 0.0104, 0.792, 0.9526], ["Ta", 0.6424, 0.7037, 0.549], ["O", 0.6939, 0.7762, 0.7941], ["O", 0.4554, 0.2425, 0.7085], ["O", 0.4324, 0.2833, 0.5963], ["O", 0.8157, 0.4862, 0.6581], ["O", 0.4121, 0.2022, 0.8303], ["O", 0.3506, 0.0714, 0.7485], ["O", 0.4439, 0.7937, 0.9514], ["O", 0.3495, 0.9281, 0.4922], ["O", 0.9703, 0.4967, 0.5698], ["O", 0.0394, 0.4398, 0.6454], ["O", 0.1844, 0.0915, 0.6897], ["O", 0.1196, 0.8783, 0.6431], ["O", 0.5495, 0.7056, 0.8764], ["O", 0.6366, 0.1969, 0.7797], ["O", 0.283, 0.41, 0.7449], ["Zr", 0.6451, 0.532, 0.6348], ["O", 0.5607, 0.8471, 0.5446], ["O", 0.7739, 0.0082, 0.6809], ["Zr", 0.9395, 0.8571, 0.564], ["O", 0.5146, 0.4886, 0.9025], ["O", 0.7711, 0.4918, 0.8548], ["O", 0.2522, 0.6922, 0.6415], ["O", 0.8389, 0.0323, 0.7753], ["O", 0.7634, 0.5687, 0.5775], ["O", 0.0563, 0.2898, 0.9345], ["O", 0.8544, 0.9072, 0.8449], ["Ta", 0.4433, 0.973, 0.6945], ["O", 0.5691, 0.0076, 0.7335], ["Zr", 0.4868, 0.0889, 0.7927], ["O", 0.5153, 0.4178, 0.8125], ["Zr", 0.3891, 0.6077, 0.8889], ["O", 0.23, 0.6354, 0.7277], ["O", 0.1261, 0.1164, 0.9808], ["O", 0.5691, 0.6684, 0.6026], ["Zr", 0.5512, 0.2537, 0.541], ["O", 0.4535, 0.0792, 0.5394], ["O", 0.4977, 0.2557, 0.9396], ["Zr", 0.6507, 0.1477, 0.9143], ["O", 0.8996, 0.6744, 0.7924], ["O", 0.5367, 0.8725, 0.6594], ["O", 0.6453, 0.3845, 0.589], ["O", 0.1867, 0.1404, 0.595], ["O", 0.1202, 0.6365, 0.992], ["O", 0.674, 0.6634, 0.6843], ["O", 0.5458, 0.0155, 0.9043], ["Zr", 0.1734, 0.9971, 0.7532], ["Zr", 0.2582, 0.0451, 0.538], ["Zr", 0.1304, 0.3708, 0.8799], ["Zr", 0.4386, 0.3247, 0.8774], ["O", 0.0466, 0.7117, 0.5806], ["O", 0.8745, 0.2567, 0.7341], ["O", 0.812, 0.1126, 0.8931], ["O", 0.0335, 0.4396, 0.8238], ["O", 0.0445, 0.9749, 0.804], ["O", 0.6311, 0.6391, 0.9741], ["O", 0.5917, 0.608, 0.5042], ["O", 0.0644, 0.8605, 0.7306], ["O", 0.0509, 0.5297, 0.8999], ["O", 0.1298, 0.0891, 0.4885], ["Zr", 0.2254, 0.8027, 0.5911], ["O", 0.0448, 0.6458, 0.6777], ["O", 0.7934, 0.9284, 0.9545], ["O", 0.3034, 0.8782, 0.7052], ["O", 0.9266, 0.9069, 0.4962], ["O", 0.6211, 0.1444, 0.597], ["O", 0.2761, 0.5595, 0.9404], ["O", 0.5968, 0.1389, 0.4849], ["Ta", 0.8103, 0.4041, 0.5575], ["Zr", 0.7182, 0.6426, 0.7492], ["Zr", 0.2637, 0.3068, 0.5905], ["O", 0.0398, 0.744, 0.8663], ["Zr", 0.9359, 0.5955, 0.6247], ["Zr", 0.9178, 0.0878, 0.8432], ["O", 0.7387, 0.4738, 0.7656]]}, "structure_after_r2scan": {"lattice_angstrom": [[11.347, 0.0, 0.0], [0.0, 11.347, 0.0], [0.0, 0.0, 30.459]], "sites_fractional": [["Al", 0.0164, 0.996, 0.4625], ["Ga", 0.2178, 0.2203, 0.4637], ["Al", 0.9622, 0.4871, 0.4592], ["Ga", 0.2793, 0.7764, 0.4711], ["Al", 0.4837, 0.0175, 0.4783], ["Ga", 0.7206, 0.2241, 0.4608], ["Al", 0.5124, 0.4919, 0.4711], ["Ga", 0.7996, 0.8019, 0.4663], ["As", 0.1108, 0.3658, 0.42], ["As", 0.3721, 0.1267, 0.4195], ["As", 0.1327, 0.8629, 0.4184], ["As", 0.3793, 0.6218, 0.4262], ["As", 0.6265, 0.3779, 0.4171], ["As", 0.8751, 0.1199, 0.4209], ["As", 0.6217, 0.8845, 0.4285], ["As", 0.865, 0.6379, 0.4171], ["Al", 0.9946, 0.2437, 0.3717], ["Ga", 0.2509, 0.9992, 0.3732], ["Al", 0.0018, 0.7481, 0.3719], ["Ga", 0.2478, 0.4995, 0.3763], ["Al", 0.4973, 0.2512, 0.373], ["Ga", 0.7446, 0.9966, 0.3745], ["Al", 0.5046, 0.7492, 0.3771], ["Ga", 0.7476, 0.5026, 0.3714], ["As", 0.1246, 0.125, 0.326], ["As", 0.3754, 0.375, 0.326], ["As", 0.1246, 0.625, 0.326], ["As", 0.3754, 0.875, 0.326], ["As", 0.6246, 0.125, 0.326], ["As", 0.8754, 0.375, 0.326], ["As", 0.6246, 0.625, 0.326], ["As", 0.8754, 0.875, 0.326], ["Al", 0.0, 0.0, 0.2794], ["Ga", 0.25, 0.25, 0.2794], ["Al", 0.0, 0.5, 0.2794], ["Ga", 0.25, 0.75, 0.2794], ["Al", 0.5, 0.0, 0.2794], ["Ga", 0.75, 0.25, 0.2794], ["Al", 0.5, 0.5, 0.2794], ["Ga", 0.75, 0.75, 0.2794], ["As", 0.1246, 0.375, 0.2328], ["As", 0.3754, 0.125, 0.2328], ["As", 0.1246, 0.875, 0.2328], ["As", 0.3754, 0.625, 0.2328], ["As", 0.6246, 0.375, 0.2328], ["As", 0.8754, 0.125, 0.2328], ["As", 0.6246, 0.875, 0.2328], ["As", 0.8754, 0.625, 0.2328], ["Al", 0.0, 0.25, 0.1863], ["Ga", 0.25, 0.0, 0.1863], ["Al", 0.0, 0.75, 0.1863], ["Ga", 0.25, 0.5, 0.1863], ["Al", 0.5, 0.25, 0.1863], ["Ga", 0.75, 0.0, 0.1863], ["Al", 0.5, 0.75, 0.1863], ["Ga", 0.75, 0.5, 0.1863], ["As", 0.1246, 0.125, 0.1397], ["As", 0.3754, 0.375, 0.1397], ["As", 0.1246, 0.625, 0.1397], ["As", 0.3754, 0.875, 0.1397], ["As", 0.6246, 0.125, 0.1397], ["As", 0.8754, 0.375, 0.1397], ["As", 0.6246, 0.625, 0.1397], ["As", 0.8754, 0.875, 0.1397], ["Al", 0.9957, 0.0065, 0.0924], ["Ga", 0.2519, 0.2523, 0.0915], ["Al", 0.001, 0.497, 0.0909], ["Ga", 0.2544, 0.7476, 0.0941], ["Al", 0.5014, 0.9984, 0.0926], ["Ga", 0.7524, 0.2491, 0.0905], ["Al", 0.4994, 0.4965, 0.0931], ["Ga", 0.7486, 0.7522, 0.0942], ["As", 0.1297, 0.3746, 0.0405], ["As", 0.3854, 0.1304, 0.045], ["As", 0.125, 0.8754, 0.0509], ["As", 0.3872, 0.6299, 0.0463], ["As", 0.6146, 0.3679, 0.0443], ["As", 0.8839, 0.1338, 0.0399], ["As", 0.6261, 0.8727, 0.0461], ["As", 0.8682, 0.6254, 0.047], ["Al", 0.0368, 0.2328, 0.9886], ["Ga", 0.2413, 0.0107, 0.0084], ["Al", 0.0128, 0.7397, 0.0067], ["Ga", 0.2431, 0.5305, 0.0015], ["Al", 0.5258, 0.2227, 0.9915], ["Ga", 0.7451, 0.0038, 0.0007], ["Al", 0.5293, 0.7306, 0.9966], ["Ga", 0.7248, 0.5137, 0.0037], ["O", 0.137, 0.1754, 0.7601], ["O", 0.9255, 0.0008, 0.5925], ["Zr", 0.9039, 0.8469, 0.7746], ["O", 0.1174, 0.9186, 0.5531], ["O", 0.3552, 0.6218, 0.8148], ["Zr", 0.907, 0.3256, 0.6691], ["O", 0.0743, 0.5724, 0.4809], ["O", 0.251, 0.8614, 0.7938], ["O", 0.7922, 0.7593, 0.5281], ["O", 0.8558, 0.2808, 0.5954], ["Zr", 0.1186, 0.5678, 0.54], ["Zr", 0.683, 0.5511, 0.9093], ["Zr", 0.7494, 0.1162, 0.7289], ["O", 0.0281, 0.3946, 0.723], ["O", 0.8477, 0.2456, 0.8127], ["Zr", 0.1511, 0.8666, 0.8472], ["O", 0.6081, 0.2665, 0.8643], ["Zr", 0.4003, 0.895, 0.9081], ["O", 0.0555, 0.2037, 0.8447], ["Zr", 0.9182, 0.5768, 0.8451], ["O", 0.5076, 0.6344, 0.7491], ["Zr", 0.1654, 0.0927, 0.9148], ["O", 0.7609, 0.4483, 0.9492], ["Zr", 0.536, 0.2546, 0.6512], ["Zr", 0.3954, 0.5064, 0.768], ["Zr", 0.1131, 0.6548, 0.9237], ["O", 0.6441, 0.1255, 0.9775], ["Zr", 0.0014, 0.2898, 0.7791], ["O", 0.726, 0.2713, 0.5206], ["O", 0.4773, 0.3765, 0.5055], ["O", 0.8532, 0.7597, 0.6213], ["O", 0.343, 0.9192, 0.5851], ["O", 0.2848, 0.4356, 0.8611], ["Zr", 0.5249, 0.9699, 0.5883], ["O", 0.2427, 0.7073, 0.5279], ["O", 0.4341, 0.0728, 0.6451], ["O", 0.2582, 0.2384, 0.8987], ["O", 0.8645, 0.4228, 0.4956], ["Zr", 0.0813, 0.0432, 0.6325], ["O", 0.2697, 0.2231, 0.5233], ["O", 0.8098, 0.6772, 0.894], ["O", 0.2846, 0.9854, 0.9505], ["O", 0.7135, 0.2209, 0.6686], ["Zr", 0.7255, 0.8277, 0.661], ["O", 0.2344, 0.3223, 0.6572], ["O", 0.2611, 0.9864, 0.8712], ["Zr", 0.2707, 0.2245, 0.7132], ["Zr", 0.687, 0.3495, 0.8093], ["Ta", 0.1715, 0.7469, 0.6883], ["O", 0.028, 0.981, 0.8896], ["O", 0.5322, 0.4244, 0.6642], ["O", 0.7014, 0.9331, 0.603], ["O", 0.2459, 0.7496, 0.8923], ["Zr", 0.7866, 0.0982, 0.6192], ["Zr", 0.1534, 0.4744, 0.69], ["O", 0.4918, 0.939, 0.8051], ["Zr", 0.4828, 0.7646, 0.8044], ["O", 0.9549, 0.1567, 0.6528], ["Zr", 0.8781, 0.8475, 0.9043], ["O", 0.2273, 0.4514, 0.5646], ["O", 0.7869, 0.8043, 0.7269], ["O", 0.9961, 0.7788, 0.9508], ["Ta", 0.6392, 0.6957, 0.546], ["O", 0.6502, 0.7309, 0.8025], ["O", 0.4474, 0.2342, 0.7083], ["O", 0.4317, 0.2785, 0.5951], ["O", 0.8112, 0.4768, 0.6535], ["O", 0.3992, 0.1959, 0.8262], ["O", 0.3446, 0.0589, 0.7424], ["O", 0.4453, 0.8016, 0.9585], ["O", 0.3474, 0.9224, 0.4893], ["O", 0.9647, 0.4889, 0.5663], ["O", 0.0335, 0.4312, 0.6413], ["O", 0.1762, 0.0733, 0.6869], ["O", 0.1183, 0.867, 0.6402], ["O", 0.4703, 0.7488, 0.8705], ["O", 0.6373, 0.1951, 0.7735], ["O", 0.269, 0.3939, 0.7391], ["Zr", 0.6396, 0.5269, 0.6323], ["O", 0.5605, 0.8418, 0.5412], ["O", 0.7832, 0.9995, 0.6771], ["Zr", 0.9367, 0.8483, 0.561], ["O", 0.5094, 0.4969, 0.8937], ["O", 0.7656, 0.4775, 0.8536], ["O", 0.2512, 0.6828, 0.6369], ["O", 0.8433, 0.0239, 0.7724], ["O", 0.7601, 0.5666, 0.5757], ["O", 0.0449, 0.2672, 0.9321], ["O", 0.8555, 0.8917, 0.8392], ["Ta", 0.4395, 0.965, 0.6902], ["O", 0.57, 0.0145, 0.7237], ["Zr", 0.4838, 0.1005, 0.7836], ["O", 0.5036, 0.4097, 0.8031], ["Zr", 0.3658, 0.5946, 0.8827], ["O", 0.2356, 0.6194, 0.722], ["O", 0.1246, 0.1072, 0.9821], ["O", 0.5608, 0.6579, 0.5983], ["Zr", 0.549, 0.2487, 0.539], ["O", 0.4499, 0.0732, 0.5368], ["O", 0.4894, 0.2519, 0.9365], ["Zr", 0.638, 0.1354, 0.9091], ["O", 0.8847, 0.6689, 0.7898], ["O", 0.5333, 0.8649, 0.6552], ["O", 0.6426, 0.3825, 0.5837], ["O", 0.1883, 0.1285, 0.5925], ["O", 0.1144, 0.631, 0.9917], ["O", 0.6748, 0.6576, 0.6802], ["O", 0.53, 0.0081, 0.8974], ["Zr", 0.1746, 0.9805, 0.7513], ["Zr", 0.255, 0.0377, 0.5344], ["Zr", 0.1158, 0.3518, 0.8784], ["Zr", 0.4218, 0.3113, 0.8742], ["O", 0.0429, 0.7029, 0.5775], ["O", 0.8746, 0.2438, 0.7295], ["O", 0.7962, 0.0947, 0.8855], ["O", 0.0215, 0.4323, 0.8204], ["O", 0.0483, 0.9628, 0.8013], ["O", 0.6269, 0.6279, 0.9728], ["O", 0.5894, 0.6021, 0.5008], ["O", 0.0633, 0.8434, 0.7286], ["O", 0.0359, 0.5125, 0.8984], ["O", 0.1275, 0.0846, 0.4857], ["Zr", 0.2236, 0.7944, 0.5871], ["O", 0.0435, 0.6355, 0.6746], ["O", 0.7858, 0.9219, 0.9505], ["O", 0.3013, 0.8636, 0.7031], ["O", 0.9231, 0.9016, 0.4936], ["O", 0.6162, 0.1369, 0.5954], ["O", 0.2671, 0.5512, 0.9391], ["O", 0.5945, 0.1333, 0.4832], ["Ta", 0.8055, 0.3979, 0.5549], ["Zr", 0.6996, 0.64, 0.7495], ["Zr", 0.2622, 0.2974, 0.5874], ["O", 0.0279, 0.7292, 0.8646], ["Zr", 0.9318, 0.5872, 0.6218], ["Zr", 0.9103, 0.078, 0.8384], ["O", 0.7268, 0.4712, 0.7632]]}, "definitions": "The barrier for holes is the channel's valence edge less the insulator's, and that for electrons is the insulator's conduction edge less the channel's. By our own rule, the glass's valence edge passes over one filled level for every 20 anions, which in oxides usually puts it 0.2 to 0.7 eV under the highest, and with nitrogen can put it further. Its conduction edge passes over up to as many empty levels that are spread over fewer than ten atoms.", "run_times": ["r²SCAN and HSE06 on the channel's crystal in our DFT code (8 atoms): 41 s on 16 vCPUs (AMD EPYC).", "melt, quench and vibrations of the glass with PET-MAD, 6 runs (107 atoms): 2,308 to 2,404 s each on 4 vCPUs (AMD EPYC).", "r²SCAN relaxation of the glass in our DFT code, 6 runs (107 atoms): 113 to 614 s each on 16 vCPUs (AMD EPYC, Intel Xeon).", "levels of the glass in our DFT code, once with HSE06 and twice with dielectric-dependent PBE0, 6 runs (107 atoms): 336 to 632 s each on 16 vCPUs (AMD EPYC, Intel Xeon).", "melt and quench of the insulator on the channel with PET-MAD, 10 runs (225 atoms): 626 to 1,430 s each on 16 vCPUs (AMD EPYC, Intel Xeon).", "r²SCAN relaxation of the stack in our DFT code, 10 runs (225 atoms): 174 to 459 s each on 16 vCPUs (AMD EPYC, Intel Xeon)."]}